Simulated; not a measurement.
{"formula": "Rb2CuFe(CN)6", "space_group": "I4/mmm", "property": "relaxed structure and formation energy", "method": {"name": "r²SCAN", "program": "dft", "known_error": "On compounds other than oxides and halides in our tests, it missed measured formation enthalpies by 0.06 eV per atom and volumes by 1.6% on average. Its competing phases and elements may have used one too. Put on one zero, their energies agreed within 0.13 meV per atom in nine of ten, but about one magnetic run in fifty ended in another state."}, "notes": ["A learned potential took the relaxation's first steps, and DFT finished it. No distortion of lower symmetry was looked for, except any that an order of spins or orbitals brings, so the crystal may be unstable against one.", "The hull is built from a list of measured and predicted phases of these elements, in the same method. Most of those were relaxed by a learned potential and then loosely by DFT, which in a few left the potential's cell as it was.", "In our tests the cohesive energies of 22 transition metals missed by 0.4 eV per atom on average, and a compound carries its elements' errors in proportion.", "A label such as C1 counts that element's sites, in the structure's order.", "r²SCAN can choose the wrong magnetic order, or give one to a crystal that really has none."], "caution": "Some of these results are doubtful; see the notes after them.", "values": {"formation_energy_eV_per_atom": -0.063, "energy_above_hull_meV_per_atom": 141, "cohesive_energy_eV_per_atom": 5.34, "band_gap_eV": 1.38, "gap_is_direct": true, "least_direct_gap_eV": 1.38, "density_g_per_cm3": 2.71, "volume_Å3_per_atom": 17.11, "magnetic_order": "ferromagnetic", "kind_of_order_is_decided_in_this_method": false, "net_moment_μB_per_formula_unit": 1.0, "dimensions_of_bonding": 3, "is_polar": false, "nearest_neighbours_Å": {"C–N": 1.17, "Fe–C": 1.87, "Cu–N": 1.96, "Rb–N": 3.54}, "neighbours": {"Rb": "12 N (4 at 3.54 and 8 at 3.75 Å) and 12 C (4 at 3.63 and 8 at 3.76 Å)", "Cu": "6 N (4 at 1.96 and 2 at 2.44 Å) [CuN₆ octahedron, uneven bonds]", "Fe": "6 C (4 at 1.87 and 2 at 1.88 Å) [FeC₆ octahedron]", "C1 and C2": "1 N at 1.17 Å, 1 Fe at 1.87 to 1.88 Å (N–C–Fe 180°) and 4 Rb at 3.63 to 3.76 Å", "N1": "1 C at 1.17 Å, 1 Cu at 2.44 Å (C–N–Cu 180°) and 4 Rb at 3.54 Å", "N2": "1 C at 1.17 Å, 1 Cu at 1.96 Å (C–N–Cu 180°) and 4 Rb at 3.75 Å"}, "lowest_mixture_of_other_formulas": [{"formula": "RbC2N3", "space_group": "P2_1/c", "share_of_atoms": 0.562, "formation_energy_eV_per_atom": -0.251, "structure_is_from": "the Materials Project"}, {"formula": "C", "share_of_atoms": 0.172}, {"formula": "FeN", "space_group": "F-43m", "share_of_atoms": 0.125, "formation_energy_eV_per_atom": -0.15, "structure_is_from": "the Materials Project"}, {"formula": "Rb2CN2", "space_group": "C2/m", "share_of_atoms": 0.078, "formation_energy_eV_per_atom": -0.561, "structure_is_from": "the Materials Project"}, {"formula": "Cu", "share_of_atoms": 0.062}], "energy_above_that_mixture_meV_per_atom": 141}, "measured": ["Measured on Rb2FeCuC6N6 (Fm-3m): volume 15.53 Å³/atom (diffraction)."], "structure": {"cell": {"a": 7.061, "c": 10.985}, "sites": [["Rb", "4d", 0, 0.5, 0.25], ["Cu", "2a", 0, 0, 0], ["Fe", "2b", 0, 0, 0.5], ["C", "4e", 0, 0, 0.3286], ["C", "8h", 0.3128, 0.3128, 0], ["N", "4e", 0, 0, 0.2221], ["N", "8h", 0.1961, 0.1961, 0]], "relaxed_in": "r²SCAN", "before_relaxation": {"source": "a calculated one from the Materials Project", "space_group": "Fm-3m", "cell": {"a": 10.314}, "sites": [["Rb", "8c", 0.25, 0.25, 0.25], ["Cu", "4a", 0, 0, 0], ["Fe", "4b", 0.5, 0.5, 0.5], ["C", "24e", 0.3179, 0, 0], ["N", "24e", 0.2035, 0, 0]]}}, "notes_on_the_results": {"notes": ["The crystal's relaxation began in space group Fm-3m with 16 atoms in the primitive cell, and didn't keep that symmetry.", "The formation energy is relative to bcc Rb, fcc Cu, ferromagnetic bcc Fe, graphite and N₂ molecules.", "Another structure of this formula, one from the Materials Project in space group I4/mmm too but with its atoms arranged differently, lies 7 meV per atom above the crystal.", "The magnetic order is undecided, since the lowest states are too close to rank with confidence.", "The band gap is direct, at the zone-boundary point k = (0, 0, 1). Both edges of the gap belong to the minority spin. The valence bands are as high at the zone-boundary point k = (0.5, 0.5, 0), to within 0.01 eV. The conduction bands are as low at Γ, to within 0.01 eV. Here k is in the reciprocal axes of the conventional cell.", "Without a U, the gap in r²SCAN of a compound with moments on an open d shell can be several times too narrow."]}, "run_times": {"relaxation_and_ground_state": ["r²SCAN single point, 7 runs (16 atoms, spin-polarised): from 14 s (4×4×4 k-mesh, light settings) to 44 s (6×6×6 k-mesh, light settings) on 4 vCPUs, summing to 2.9 min.", "r²SCAN single point (32 atoms, 108 k-points, spin-polarised, light settings): 19 s on 16 vCPUs (AMD EPYC).", "r²SCAN relaxation, 2 runs (16 atoms, spin-polarised): 23 s (7×7×7 k-mesh, 2 steps) and 39 s (5×5×5 k-mesh, 5 steps) on 16 vCPUs (AMD EPYC).", "r²SCAN single point, 5 runs (16 atoms): from 10 s (6×6×6 k-mesh, light settings) to 25 s (144 k-points, spin-polarised) on 4 vCPUs (AMD EPYC), summing to 92 s.", "r²SCAN single point, 3 runs (32 atoms, 108 k-points, spin-polarised, light settings): 17 to 19 s each on 16 vCPUs (AMD EPYC), summing to 55 s.", "r²SCAN relaxation, 5 runs (spin-polarised): from 17 s (32 atoms, 36 k-points, 2 steps) to 25 s (32 atoms, 72 k-points, 2 steps) on 16 vCPUs (AMD EPYC), summing to 99 s.", "r²SCAN single point with band energies, 2 runs (16 atoms, 144 k-points, spin-polarised): 12 s (bands at 28 k-points) and 16 s (bands at 42 k-points) on 16 vCPUs (AMD EPYC).", "Together these used 88 vCPU-minutes."]}}